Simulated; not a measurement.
{"formula": "SrSnS3", "space_group": "Pnma", "property": "surface energy and band edges", "of": {"face": "(0 0 1)", "termination": "S, with Sn at 0.75 Å beneath it as cut"}, "method": {"name": "r²SCAN on a slab, with HSE06 for the band edges that are marked so", "program": "dft", "known_error": "In our tests on ten faces, ionisation energies were on average 0.4 eV off in HSE06 and 0.8 in r²SCAN, and up to 1.1 and 1.7 too low (MgO), and seven faces' affinities 0.3 and 0.4 eV off on average, and up to 0.9 and 1.2; the surface energy is untested."}, "notes": ["The band edges are the crystal's own, and leave out the face's states in the gap.", "The cut parts a slightly buckled plane of atoms, and a face that ends in the whole plane can have very different values.", "The cut breaks 18.5 Sn–S (2.59 to 2.60 Å) and 6.2 Sr–S (3.20 Å) bonds per nm², for the two new faces together.", "The slab is bare and stoichiometric. A learned potential (PET-OMat) chose its cut and starting positions, from which r²SCAN relaxed it, with its middle held. A reconstruction may have been missed.", "The values leave out spin–orbit coupling.", "The remaining notes are on the crystal's structure and ground state.", "The gap in r²SCAN is typically 20 to 30% too narrow, by our tests."], "caution": "Some of these results are doubtful; see the notes after them.", "structure": {"cell": {"a": 8.336, "b": 3.888, "c": 14.179}, "sites": [["Sr", "4c", 0.0754, 0.25, 0.1769], ["Sn", "4c", 0.3278, 0.25, 0.9422], ["S", "4c", 0.2039, 0.25, 0.785], ["S", "4c", 0.3472, 0.25, 0.5047], ["S", "4c", 0.4737, 0.25, 0.1043]], "relaxed_in": "r²SCAN", "starting_structure": "a calculated one from the Materials Project", "slab": {"atoms": 40, "thickness_A": 28.4, "surface_cell": {"a": 3.89, "b": 8.34, "gamma": 90.0}}}, "values": {"surface_energy_J_per_m2": 0.38, "ionisation_energy_eV": 7.02, "electron_affinity_eV": 5.9, "ionisation_energy_hse06_eV": 7.36, "electron_affinity_hse06_eV": 5.75, "gap_at_face_eV": 0.75, "filled_surface_states_above_valence_top_eV": 0.37, "tensile_surface_stress_averaged_over_directions_N_per_m": 0.0, "outer_atoms_move_out_from_slab_middle_A": {"S": -0.26}}, "ground_state": {"method": "r²SCAN", "program": "dft", "energy_above_hull_meV_per_atom": 4, "magnetic_order": "none"}, "notes_on_the_results": {"notes": ["Relaxing forms new Sn–S bonds of 2.35 Å in place of severed ones.", "It moves S atoms by up to 1.7 Å, so the values are of a face that has rearranged, and may no longer end as it was cut."]}, "run_times": {"this_property": ["The learned potential PET-OMat, first guess at the structure, which DFT may not use (20 atoms): 9 s on 4 vCPUs (AMD EPYC).", "The learned potential PET-OMat, screening and relaxations of candidate slabs, 3 runs (at most 128 atoms): from 48 s (1 face) to 9.0 min (14 faces) on 16 vCPUs, summing to 12 min.", "r²SCAN relaxation in a fixed cell, 6 runs (cell with vacuum): from 20 s (20 atoms, 10 k-points, 9 steps) to 60 s (60 atoms, 12 k-points, 5 steps) on 16 vCPUs (AMD EPYC), summing to 3.7 min.", "r²SCAN single point, 7 runs (cell with vacuum): from 14 s (20 atoms, 32 k-points) to 49 s (60 atoms, 16 k-points) on 16 vCPUs (AMD EPYC), summing to 3.8 min.", "r²SCAN single point, 5 runs: from 18 s (20 atoms, 10 k-points, cell with vacuum) to 36 s (20 atoms, 96 k-points) on 4 vCPUs (AMD EPYC), summing to 2.4 min.", "r²SCAN single point with band energies, 3 runs (cell with vacuum): from 53 s (40 atoms, 32 k-points, bands at 26 k-points) to 1.8 min (60 atoms, 16 k-points, bands at 21 k-points) on 16 vCPUs (AMD EPYC), summing to 4.3 min.", "r²SCAN single point with band energies, 2 runs (20 atoms, bands at 1 k-point): 15 s (24 k-points) and 19 s (32 k-points) on 4 vCPUs (AMD EPYC).", "HSE06 single point with band energies (20 atoms, 32 k-points, bands at 4 k-points): 30 s on 32 vCPUs (AMD EPYC).", "HSE06 single point, 3 runs (cell with vacuum): from 3.5 min (20 atoms, 10 k-points) to 21 min (40 atoms, 10 k-points) on 16 vCPUs (AMD EPYC), summing to 34 min.", "Together these used 16 vCPU-hours.", "These runs were for 3 cuts of its faces together."]}}